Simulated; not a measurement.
{"formula": "MnNi3", "space_group": "P6_3/mmc", "property": "magnetic ground state among collinear orders", "method": {"name": "r²SCAN", "program": "dft", "known_error": "On metals of V to Ni other than oxides and halides in our tests, it told rightly whether a magnet has a net moment or is an antiferromagnet in 82 of 96, made strong magnets' net moments 14% too large on average, and gave moments to 13 of 22 that have no magnetic order. Its competing phases and elements may have used any of our builds. Put on one zero, their energies agreed within 0.13 meV per atom in nine of ten, but about one magnetic run in fifty ended in another state."}, "notes": ["The moments are spins alone, and a site's is that within a sphere whose radius is about 0.4 of its atom's shortest bond.", "Moments that are too large can reverse the polarisation's sign, as they do in iron.", "In our tests r²SCAN made most magnetic metals' net moments too large, a few by over half. A weak moment can be several times too large, and even a large one may not be real."], "caution": "Some of these results are doubtful; see the notes after them.", "values": {"magnetic_order": "ferromagnetic", "kind_of_order_is_decided_in_this_method": true, "net_moment_μB_per_formula_unit": 5.66, "magnetisation_T": 1.47, "site_moments_μB": {"Mn": 3.57, "Ni": 0.76}, "spin_polarisation_at_fermi_level_percent": -56, "list_of_orders": [{"order": "parallel spins", "energy_meV_per_magnetic_atom": 0}, {"order": "spins opposed in 1/3 of the Mn–Mn pairs at 3.56 Å, 2/3 at 5.05 Å and 2/3 at 6.17 Å", "energy_meV_per_magnetic_atom": 64}, {"order": "spins opposed in 2/3 of the Mn–Mn pairs at 3.56 Å, 2/3 at 5.05 Å and none at 6.17 Å", "energy_meV_per_magnetic_atom": 74}, {"order": "spins opposed in 1/3 of the Mn–Mn pairs at 3.56 Å, 2/3 at 5.05 Å and all at 6.17 Å", "energy_meV_per_magnetic_atom": 87}, {"order": "spins opposed in all of the Mn–Mn pairs at 3.56 Å, none at 5.05 Å and all at 6.17 Å", "energy_meV_per_magnetic_atom": 96}]}, "measured": ["Measured on MnNi3 (Pm-3m): ordered moment 3.5 μB (for Mn, neutron diffraction).", "Measured on MnNi3 (phase not stated): ordered moment 0.3 μB (for Ni, ordered alloy, average Ni moment).", "Measured on Ni3Mn (phase not stated): ordered moment 3.2 μB (for Mn, ordered alloy, approximate, neutron diffraction and magnetization).", "Measured on MnNi3 (alloy, Pm-3m): ordered moment 0.3 μB (for Ni, Neutron diffraction).", "Measured on Ni3Mn (Pm-3m): ordered moment 3.18 μB (powder, for Mn, ordered, W = 0.905, neutron diffraction).", "Measured on Ni3Mn (atomically ordered, Pm-3m): ordered moment 0.3 μB (for Ni).", "Measured on MnNi3 (Cu3Au(L1_2) type, ordered, Pm-3m): saturation magnetisation 1.09 T (extrapolated to 0 K, highest reported value).", "Measured on Ni3Mn (Pm-3m): saturation magnetisation 1.13 T (aged for maximum atomic ordering, approximate value).", "Measured on Ni3Mn (phase not stated): saturation moment per atom 1.02 μB.", "Measured on Ni0.75Mn0.25 (Pm-3m): saturation moment per atom 1.02 μB (atomically ordered).", "Measured on Ni3Mn (Pm-3m): saturation moment per atom 1.015 μB (ordered, annealed 3 weeks at 470 C, extrapolated to infinite field and 0 K, specific magnetization)."], "structure": {"cell": {"a": 5.036, "c": 4.093}, "sites": [["Mn", "2c", "1/3", "2/3", 0.25], ["Ni", "6h", 0.837, 0.674, 0.25]], "relaxed_in": "r²SCAN", "starting_structure": "a calculated one from the Alexandria database"}, "ground_state": {"method": "r²SCAN", "program": "dft", "energy_above_hull_meV_per_atom": 32}, "notes_on_the_results": {"notes": ["By their coarse meshes of k-points, the list's energies can be several meV off.", "The polarisation is averaged over about 0.1 eV, and is negative since it favours the minority spin.", "The crystal lies 32 meV per atom above another structure of this formula, a measured one (COD 1523338) in space group Pm-3m.", "This is the lowest state found from eight collinear starts. The list's distances and energies, per Mn or Ni atom, are from rougher runs with fewer k-points, on the structure relaxed from parallel spins. With the two compared states relaxed and with the full k-points, the best other state of short period (spins opposed in 2/3 of the pairs at 3.56 Å, 2/3 at 5.05 Å and none at 6.17 Å) lies 71 meV per Mn or Ni atom higher. An order that turns over less often, as with two layers up and two down, or unevenly, as with one spin in four, lies closer to parallel spins, at +64 meV per Mn or Ni atom in the rougher runs, but isn't counted as the best other state. The list leaves out further states, from +87 up."]}}